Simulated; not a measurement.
{"formula": "SrYPd2Ga2", "space_group": "P-3m1", "property": "plasma frequency and Fermi velocity", "method": {"name": "r²SCAN", "program": "The DFT code and BoltzTraP2 26.3.1", "known_error": "In our tests on 28 metals, its plasma frequencies missed the measured ones by 13% in the median and were mostly too high, most of all in the magnets Fe and FeSn, at 1.7 and 2.6 times the measured."}, "notes": ["BoltzTraP2 interpolated the bands from 1325 irreducible k-points. The sums over the Fermi surface are at 300 K, without spin–orbit coupling. The plasma frequency is Drude's, unscreened. All electrons are taken to have one mean free path λ, which isn't calculated. Correlations that make electrons heavier are left out."], "values": {"plasma_frequency_eV": 4.97, "rms_fermi_velocity_1e5_m_per_s": 5.87, "resistivity_times_mean_free_path_1e-16_ohm_m2": 12.6, "lowest_plasma_frequency_eV": 2.89, "highest_plasma_frequency_eV": 5.74, "resistivity_times_mean_free_path_along_best_axis_1e-16_ohm_m2": 9.98, "resistivity_times_mean_free_path_along_worst_axis_1e-16_ohm_m2": 26.8}, "structure": {"cell": {"a": 4.456, "c": 7.745}, "sites": [["Sr", "1a", 0, 0, 0], ["Y", "1b", 0, 0, 0.5], ["Pd", "2d", "1/3", "2/3", 0.2954], ["Ga", "2d", "1/3", "2/3", 0.7134]], "relaxed_in": "r²SCAN", "starting_structure": "a calculated one from the Alexandria database"}, "ground_state": {"method": "r²SCAN", "program": "dft", "energy_above_hull_meV_per_atom": 24, "magnetic_order": "none"}, "notes_on_the_results": {"notes": ["The plasma frequency is 5.74 eV in the ab plane and 2.89 along c, with a root mean square of 4.97. On their own k-mesh, these sums have 0.61 states per eV and atom at the Fermi level.", "The resistivity times λ is 9.98 × 10⁻¹⁶ Ω m² in the ab plane and 26.8 along c, with a harmonic mean of 12.6."]}, "run_times": {"this_property": ["r²SCAN single point with band energies, 2 runs (6 atoms, 375 k-points): 12 s (bands at 76 k-points) and 16 s (bands at 202 k-points) on 4 vCPUs (AMD EPYC).", "r²SCAN single point with band energies, 5 runs (6 atoms, 375 k-points): from 9 s (bands at 320 k-points) to 17 s (bands at 1,325 k-points) on 16 vCPUs (AMD EPYC), summing to 53 s.", "BoltzTraP2, band interpolation and Boltzmann transport, 4 runs (6 atoms, 5 bands): from 5 s (76 irreducible k-points) to 16 s (1,325 irreducible k-points) on 4 vCPUs (AMD EPYC), summing to 33 s.", "Together these used 18 vCPU-minutes."]}}